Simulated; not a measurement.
{"formula": "GaS", "space_group": "R-3m", "property": "self-trapping of a carrier as a small polaron", "of": {"carrier": "hole"}, "method": {"name": "r²SCAN+rVV10 supercell at one k-point, searched from several distortions in PBEsol, with the carrier's self-interaction avoided by taking its energy from an orbital of the distorted, neutral cell and its forces from a run with a twentieth of it", "program": "VASP 6.6.1, with our DFT code for the permittivities", "known_error": "In 34 cases in oxides and halides, of which only three were free holes, it agreed with measurement on whether a carrier traps itself."}, "notes": ["A starting distortion around a single atom was calculated for S and Ga.", "The remaining notes are on the crystal's structure and ground state.", "A real form can lie above another if it is made at high pressure or temperature. DFT can also misrank two forms, as r²SCAN puts rutile above anatase, and hcp Co above bcc.", "The gap in r²SCAN+rVV10 is typically 20 to 30% too narrow, by our tests."], "structure": {"cell": {"a": 3.588, "c": 23.256}, "sites": [["Ga", "6c", 0, 0, 0.0523], ["S", "6c", 0, 0, 0.2351]], "relaxed_in": "r²SCAN+rVV10", "starting_structure": "a calculated one from the Materials Project"}, "values": {"trapping_energy_eV": 0.0}, "ground_state": {"method": "r²SCAN+rVV10", "program": "our DFT code", "energy_above_hull_meV_per_atom": 6, "magnetic_order": "none"}, "notes_on_the_results": {"notes": ["The supercell has 48 atoms, and its images lie 10.8 Å apart. In that cell, at one mean-value k-point, away from Γ, VASP relaxed five starting distortions with PBEsol, in which none bound the hole, and then the likeliest of them with r²SCAN+rVV10. In r²SCAN+rVV10, at that k-point, the undistorted cell's highest filled orbital is 71% on S and 29% on Ga, counting only what lies within spheres about the atoms.", "No self-trapped hole was found. From the likeliest starting structure it spread too far to count as localised in both functionals, even when the forces that it exerts on the atoms were artificially increased. So the trapping energy is given as 0. A large polaron, wider than the cell, isn't ruled out.", "The remaining notes are on the crystal's structure and ground state.", "The crystal lies 6 meV per atom above another structure of this formula, a measured one (COD 9008966) in space group P6_3/mmc."]}, "run_times": {"this_property": ["Our DFT code, r²SCAN single point, 2 runs (4 atoms): 3 s (100 k-points) and 9 s (512 k-points) on 4 vCPUs (Intel Xeon).", "Our DFT code, r²SCAN single point with band energies, 2 runs (4 atoms, 100 k-points): 3 s (bands at 25 k-points) and 5 s (bands at 94 k-points) on 4 vCPUs (Intel Xeon).", "Our DFT code, r²SCAN DFPT Γ-point phonons, permittivity and Born charges with their ground state (4 atoms, 242 k-points, 512-point k-mesh for the density and further k-points of its own for the field's response): 44 s on 4 vCPUs (Intel Xeon 6975P-C).", "pydefect, finite-size charge corrections: 2 s on 4 vCPUs (AMD EPYC)."]}}